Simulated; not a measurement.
{"formula": "Ta3VO8", "space_group": "Cm", "property": "phonon spectrum", "method": {"name": "harmonic phonons by finite displacements in r²SCAN+U", "program": "Our DFT code for the forces and phonopy 4.13 for the interpolation, with our own scripts for the force constants and sums", "known_error": "In our tests of r²SCAN, 11 of 136 crystals with a measured structure had an imaginary mode, and in 7 crystals whose lowest mode was at 20i to 73i cm⁻¹, VASP's lay within 9 cm⁻¹ of it."}, "notes": ["The force constants are from frozen waves at 12 distinct wavevectors, on a superlattice that is at least 13 Å across.", "The k-mesh stands for a supercell 42 Å across, and not the 48 or more that we aim at in a metal, to keep within our limits on one calculation's memory and time.", "Its magnetic state has less symmetry than its space group, as has any distortion that comes with it, which can split modes, and where it makes two kinds of one named point, the softer is listed.", "The electrons are smeared by 0.15 eV, which weakens any anomaly that comes from the Fermi surface.", "The zone's boundary is listed only where a wave doubles the cell.", "r²SCAN can invent an imaginary mode in a magnetic metal: in our test it gave a stable ferromagnet (hcp Co) a large one, in two programs.", "The k-points can move a metal's low modes far: in our tests a denser mesh raised one by half in one metal, and made a large imaginary one real in another.", "The dispersion's lines are in the reciprocal axes of the conventional cell, and run from Γ up to the wave that doubles the primitive cell. A point with * is interpolated, which is least sure for the lowest branches, and can make a real mode imaginary. The moments make some equivalent directions unlike. Each line is only one of those, and its indices don't say which.", "A negative frequency is an imaginary one.", "Wavevectors q are in the reciprocal axes of the conventional cell.", "The values leave out spin–orbit coupling.", "The remaining notes are on the crystal's structure and ground state.", "r²SCAN+U can choose the wrong magnetic order, or give one to a crystal that really has none."], "caution": "Some of these results are doubtful; see the notes after them.", "structure": {"cell": {"a": 12.37, "b": 4.004, "c": 6.695, "beta": 106.72}, "sites": [["Ta", "2a", 0, 0, 0], ["Ta", "2a", 0.1054, 0, 0.5918], ["Ta", "2a", 0.3169, 0, 0.0196], ["V", "2a", 0.4146, 0, 0.6052], ["O", "2a", 0.0642, 0, 0.2916], ["O", "2a", 0.1494, 0, 0.9386], ["O", "2a", 0.2625, 0, 0.673], ["O", "2a", 0.3531, 0, 0.2974], ["O", "2a", 0.4785, 0, 0.9572], ["O", "2a", 0.586, 0, 0.5971], ["O", "2a", 0.8287, 0, 0.9802], ["O", "2a", 0.9556, 0, 0.669]], "relaxed_in": "r²SCAN+U (U = 1 eV on V)", "starting_structure": "a calculated one from the Alexandria database"}, "values": {"has_imaginary_modes": true, "most_imaginary_frequency_cm-1": -183, "most_imaginary_at": "q = (1/2, 1/2, 1/2)", "highest_frequency_cm-1": 897, "optical_frequencies_at_gamma_cm-1": [61, 94, 114, 117, 155, 164, 203, 211, 248, 252, 267, 269, 274, 286, 298, 315, 321, 342, 355, 389, 429, 440, 446, 459, 474, 498, 546, 586, 608, 691, 723, 803, 891], "frequencies_at_zone_boundary_cm-1": {"q = (1/2, 1/2, 1/2)": [-183, -108, 105, 119, 130, 139, 155, 173, 186, 193, 208, 233, 248, 252, 278, 279, 294, 306, 328, 356, 365, 384, 385, 420, 430, 450, 456, 469, 569, 595, 620, 649, 684, 739, 841, 891], "q = (1/2, 1/2, 0)": [-183, -104, 76, 106, 134, 140, 160, 173, 185, 197, 218, 230, 242, 260, 272, 288, 292, 310, 334, 346, 351, 380, 386, 418, 429, 451, 460, 466, 568, 595, 618, 638, 698, 728, 838, 888], "q = (1, 0, 1/2)": [-47, 52, 67, 86, 97, 104, 153, 156, 165, 186, 208, 234, 242, 252, 254, 272, 282, 290, 295, 317, 340, 378, 409, 425, 437, 450, 466, 511, 541, 546, 582, 609, 668, 741, 819, 895], "q = (1, 0, 0)": [-44, 49, 65, 67, 84, 99, 147, 152, 165, 209, 211, 241, 241, 262, 262, 272, 275, 283, 291, 298, 337, 371, 402, 421, 442, 450, 471, 506, 537, 546, 583, 608, 684, 747, 807, 889], "q = (0, 0, 1/2)": [39, 40, 61, 75, 105, 114, 117, 160, 173, 181, 233, 240, 242, 248, 271, 286, 294, 301, 306, 322, 346, 381, 423, 427, 445, 446, 460, 487, 509, 546, 585, 608, 682, 744, 817, 897]}, "dispersion_cm-1": {"(ζ, 0, 0)": {"ζ = 0": [0, 0, 0, 61, 94, 114, 117, 155, 164, 203, 211, 248, 252, 267, 269, 274, 286, 298, 315, 321, 342, 355, 389, 429, 440, 445, 459, 474, 498, 546, 586, 607, 691, 723, 803, 891], "ζ = 1/2*": [28, 37, 44, 63, 89, 110, 122, 158, 160, 204, 213, 245, 251, 265, 265, 273, 277, 291, 298, 311, 339, 367, 395, 422, 439, 448, 472, 493, 513, 546, 584, 608, 688, 735, 805, 890], "ζ = 1": [-44, 49, 65, 67, 84, 99, 147, 152, 165, 209, 211, 241, 241, 262, 262, 272, 275, 283, 291, 298, 337, 371, 402, 421, 442, 450, 471, 506, 537, 546, 583, 608, 684, 747, 807, 889]}, "(0, ζ, 0)": {"ζ = 0": [0, 0, 0, 61, 94, 114, 117, 155, 164, 203, 211, 248, 252, 267, 269, 274, 286, 298, 315, 321, 342, 355, 389, 429, 440, 445, 459, 474, 498, 546, 586, 607, 691, 723, 803, 891], "ζ = 1/2*": [-162, -126, 77, 103, 136, 142, 159, 166, 185, 201, 217, 225, 245, 260, 276, 286, 293, 312, 339, 342, 351, 383, 384, 418, 424, 451, 464, 466, 567, 596, 618, 639, 697, 728, 839, 888], "ζ = 7/12*": [-179, -54, 83, 105, 141, 145, 157, 166, 187, 201, 216, 223, 244, 258, 274, 283, 289, 308, 334, 338, 350, 381, 391, 413, 423, 455, 467, 473, 564, 600, 623, 637, 695, 729, 838, 888], "ζ = 1": [-44, 49, 65, 67, 84, 99, 147, 152, 165, 209, 211, 241, 241, 262, 262, 272, 275, 283, 291, 298, 337, 371, 402, 421, 442, 450, 471, 506, 537, 546, 583, 608, 684, 747, 807, 889]}, "(0, 0, ζ)": {"ζ = 0": [0, 0, 0, 61, 94, 114, 117, 155, 164, 203, 211, 248, 252, 267, 269, 274, 286, 298, 315, 321, 342, 355, 389, 429, 440, 445, 459, 474, 498, 546, 586, 607, 691, 723, 803, 891], "ζ = 1/4*": [26, 27, 61, 63, 93, 117, 118, 157, 157, 198, 227, 246, 248, 253, 266, 281, 288, 303, 308, 325, 347, 371, 405, 429, 443, 445, 459, 478, 503, 546, 586, 608, 686, 735, 810, 894], "ζ = 1/2": [39, 40, 61, 75, 105, 114, 117, 160, 173, 181, 233, 240, 242, 248, 271, 286, 294, 301, 306, 322, 346, 381, 423, 427, 445, 446, 460, 487, 509, 546, 585, 608, 682, 744, 817, 897]}}, "density_of_states": {"bin_width_cm-1": 50, "percent_of_modes": [1, 5, 9, 9, 9, 13, 7, 7, 6, 8, 2, 4, 6, 3, 3, 0, 3, 3], "percent_imaginary": 2.9}, "mean_frequency_cm-1": null, "zero_point_energy_meV_per_atom": null, "vibrational_entropy_J_per_K_mol_atoms": null, "isochoric_heat_capacity_J_per_K_mol_atoms": null}, "ground_state": {"method": "r²SCAN+U", "program": "our DFT code", "energy_above_hull_meV_per_atom": 95, "magnetic_order": "antiferromagnetic"}, "notes_on_the_results": {"notes": ["The imaginary modes weren't calculated again with more k-points, although too few can make one where the bands are steep.", "There are imaginary modes at 10 of the 12 wavevectors that were calculated. The lowest calculated mode is 183i cm⁻¹ at q = (1/2, 1/2, 1/2). It has 70% of its kinetic energy on Ta and 29% on O. O moves furthest. So the crystal, as calculated, would distort at 0 K, unless zero-point motion prevents it. Heat can make such a structure stable, which harmonic phonons can't show.", "The sums over the modes don't count as values, since they need every mode to be real. With every imaginary mode, which is 2.9% of all, taken as a real one of the same size, the sums over the zone give a mean frequency of 359 cm⁻¹, a zero-point energy of 66.7 meV per atom, and at 298 K an entropy of 20.0 and a heat capacity of 19.1 J/(K·mol of atoms). The lowest gap in the spectrum runs from 649 to 668 cm⁻¹.", "It's calculated as a metal, without LO–TO splitting, so if the real crystal has a gap, the top of each band of modes may be too low.", "The forces are those of its calculated antiferromagnetic order at 0 K.", "The remaining notes are on the crystal's structure and ground state.", "The crystal comes out as a metal with its U, which suits insulators: a U favours moments, and an order of charges or orbitals that would open a gap can be missed."]}, "run_times": {"this_property": ["Our DFT code, r²SCAN+U single point, 469 runs (spin-polarised): from 52 s (24 atoms, 256 k-points) to 5.8 min (48 atoms, 128 k-points) on 16 vCPUs (AMD EPYC), summing to 21 h.", "phonopy, phonon spectrum and thermal properties from given force constants (12 atoms): 3 s on 4 vCPUs (Intel Xeon).", "phonopy, phonon density of states from given force constants (12 atoms): 2 s on 4 vCPUs (Intel Xeon).", "phonopy, phonon dispersion from given force constants (12 atoms): 1 s on 4 vCPUs (Intel Xeon).", "Together these used 342 vCPU-hours."]}}